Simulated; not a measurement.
{"formula": "Au5Sb", "space_group": "Cmmm", "property": "electric field gradients and quadrupole couplings", "method": {"name": "r²SCAN", "program": "dft", "known_error": "These runs use's own PAW data, which differ from the ground state's."}, "notes": ["The gradients are for atoms at rest. Vzz is the tensor's principal value of largest size. A coupling is the size of eQVzz/h, for the isotope's tabulated quadrupole moment Q (Stone, IAEA, INDC(NDS)-0833, 2021). A site's number counts its element's sites in the structure's order.", "Spin–orbit coupling is left out, which can move the gradients at and beside Au and Sb. In our tests it moved some heavy elements' by next to nothing, and Bi's in Bi₂Se₃ by over half."], "caution": "Some of these results are doubtful; see the notes after them.", "structure": {"cell": {"a": 4.321, "b": 12.687, "c": 4.112}, "sites": [["Au", "2a", 0, 0, 0], ["Au", "4i", 0, 0.3282, 0], ["Au", "4j", 0, 0.1686, 0.5], ["Sb", "2c", 0.5, 0, 0.5]], "relaxed_in": "r²SCAN", "starting_structure": "a calculated one from the Alexandria database"}, "values": {"sites": {"Au1": {"Vzz_1e21_V_per_m2": -5.87, "asymmetry": 0.39, "Vzz_axis": "along b", "isotope": "197Au", "quadrupole_coupling_size_MHz": 77.6, "highest_NQR_line_MHz": 39.8}, "Au2": {"Vzz_1e21_V_per_m2": -3.75, "asymmetry": 0.07, "Vzz_axis": "along a", "isotope": "197Au", "quadrupole_coupling_size_MHz": 49.6, "highest_NQR_line_MHz": 24.8}, "Au3": {"Vzz_1e21_V_per_m2": -3.85, "asymmetry": 0.01, "Vzz_axis": "along c", "isotope": "197Au", "quadrupole_coupling_size_MHz": 50.9, "highest_NQR_line_MHz": 25.5}, "Sb": {"Vzz_1e21_V_per_m2": 5.38, "asymmetry": 0.01, "isotope": "121Sb", "quadrupole_coupling_size_MHz": 70.7, "highest_NQR_line_MHz": 21.2}}}, "ground_state": {"method": "r²SCAN", "program": "dft", "energy_above_hull_meV_per_atom": 102, "magnetic_order": "none"}, "notes_on_the_results": {"notes": ["At Au3, a coarser mesh of k-points changes the gradient by 5%.", "By Löwdin's projections in the DFT code, Au1's d orbitals hold 9.74 electrons, and dxy + dx²−y² − (dxz + dyz)/2 − dz² is −0.03, with z along the axis of Vzz; Au2's d orbitals hold 9.76 electrons, and dxy + dx²−y² − (dxz + dyz)/2 − dz² is −0.03, with z along the axis of Vzz; Au3's d orbitals hold 9.76 electrons, and dxy + dx²−y² − (dxz + dyz)/2 − dz² is −0.01, with z along the axis of Vzz. These counts move charge from anions to cations, so they compare only between sites with like neighbours, and to about 0.03 electron. A positive imbalance makes Vzz more positive, but uneven p orbitals, which aren't counted, often outweigh it.", "The gradient at Au1, Au2 and Au3 is less sure than the known error says. Those of linear gold(I) were 11 to 38% too small, and those of square-planar gold(III) up to 1.9 mm/s off, most of all where the measured one is near zero.", "At Sb, a coarser mesh of k-points may change the gradient by up to a quarter, or by 0.04 × 10²¹ V/m² where it is small.", "The remaining notes are on the crystal's structure and ground state.", "Another structure of this formula, one from Alexandria in space group P-62m, lies 18 meV per atom below the crystal."]}, "run_times": {"this_property": ["r²SCAN single point with electric field gradients (6 atoms, 3,600 k-points): 47 s on 4 vCPUs (Intel Xeon).", "r²SCAN single point with electric field gradients on a coarser k-mesh as a check (6 atoms, 1,728 k-points): 45 s on 4 vCPUs (Intel Xeon).", "r²SCAN single point (6 atoms, 768 k-points): 21 s on 4 vCPUs (AMD EPYC).", "Together these used 7.5 vCPU-minutes."]}}